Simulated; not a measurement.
{"formula": "C10H8I2N2Pd", "space_group": "C2/c", "property": "electric field gradients and quadrupole couplings", "method": {"name": "r²SCAN+rVV10", "program": "dft", "known_error": "In our tests on 74 crystals, 83 quadrupole couplings of various elements lay typically 10% from the measured ones, and within 25% four times in five, though small ones can be far off."}, "notes": ["The gradients are for atoms at rest. Vzz is the tensor's principal value of largest size. A coupling is the size of eQVzz/h, for the isotope's tabulated quadrupole moment Q (Stone, IAEA, INDC(NDS)-0833, 2021). A site's number counts its element's sites in the structure's order.", "Spin–orbit coupling is left out, which can move the gradients at and beside I. In our tests it moved some heavy elements' by next to nothing, and Bi's in Bi₂Se₃ by over half.", "Our tests had no ²H, and no ¹⁴N in a molecule. Where water or a CH₃, NH₃ or NH₄ group turns, a measured coupling is an average, and can be far smaller."], "caution": "Some of these results are doubtful; see the notes after them.", "structure": {"cell": {"a": 16.967, "b": 9.809, "c": 7.356, "beta": 109.38}, "sites": [["N", "8f", 0.0759, 0.0302, 0.3801], ["H", "8f", 0.0545, 0.3121, 0.8583], ["H", "8f", 0.1782, 0.1388, 0.5467], ["H", "8f", 0.1947, 0.2975, 0.1023], ["H", "8f", 0.2607, 0.0668, 0.1934], ["Pd", "4e", 0, 0.1924, 0.25], ["C", "8f", 0.0414, 0.0941, 0.8226], ["C", "8f", 0.0833, 0.2135, 0.9015], ["C", "8f", 0.153, 0.0371, 0.509], ["C", "8f", 0.1623, 0.2052, 0.0378], ["C", "8f", 0.1984, 0.0781, 0.0901], ["I", "8f", 0.1012, 0.3831, 0.4351]], "relaxed_in": "r²SCAN+rVV10", "starting_structure": "a measured one from the Crystallography Open Database"}, "values": {"sites": {"N": {"Vzz_1e21_V_per_m2": -4.34, "asymmetry": 0.07, "isotope": "14N", "quadrupole_coupling_size_MHz": 2.14, "highest_NQR_line_MHz": 1.64}, "H1": {"Vzz_1e21_V_per_m2": 2.8, "asymmetry": 0.08, "isotope": "2H", "quadrupole_coupling_size_MHz": 0.193, "highest_NQR_line_MHz": 0.149}, "H2": {"Vzz_1e21_V_per_m2": 2.71, "asymmetry": 0.08, "isotope": "2H", "quadrupole_coupling_size_MHz": 0.188, "highest_NQR_line_MHz": 0.144}, "H3": {"Vzz_1e21_V_per_m2": 2.87, "asymmetry": 0.04, "isotope": "2H", "quadrupole_coupling_size_MHz": 0.198, "highest_NQR_line_MHz": 0.151}, "H4": {"Vzz_1e21_V_per_m2": 2.8, "asymmetry": 0.06, "isotope": "2H", "quadrupole_coupling_size_MHz": 0.193, "highest_NQR_line_MHz": 0.148}, "Pd": {"Vzz_1e21_V_per_m2": null}, "C1": {"Vzz_1e21_V_per_m2": -2.35, "asymmetry": 0.71}, "C2": {"Vzz_1e21_V_per_m2": 3.37, "asymmetry": 0.24}, "C3": {"Vzz_1e21_V_per_m2": -3.16, "asymmetry": 0.97}, "C4": {"Vzz_1e21_V_per_m2": 3.91, "asymmetry": 0.04}, "C5": {"Vzz_1e21_V_per_m2": 3.18, "asymmetry": 0.1}, "I": {"Vzz_1e21_V_per_m2": 63.5, "asymmetry": 0.11, "Vzz_axis": "towards a neighbouring Pd", "isotope": "127I", "quadrupole_coupling_size_MHz": 1056, "highest_NQR_line_MHz": 316}}}, "ground_state": {"method": "r²SCAN+rVV10", "program": "dft", "energy_above_hull_meV_per_atom": 225, "magnetic_order": "none"}, "notes_on_the_results": {"notes": ["In 10²¹ V/m², Vzz comes out as −10.3 (asymmetry 0.07) at Pd. That isn't given as a value, since it's what is left of large parts that cancel, on which our codes have disagreed.", "Among the atoms of I, Vzz lies along 2 different directions.", "By Löwdin's projections, I's p orbital along the axis of Vzz holds 1.51 electrons, and the two across it 1.94 each on average. These counts move charge from anions to cations, so they compare only between sites with like neighbours, and to about 0.03 electron. In our tests such counts followed large changes of a gradient, but not always those of about 10%.", "Where the asymmetry is near 1, Vzz's sign and axis say little.", "The remaining notes are on the crystal's structure and ground state.", "In our tests on crystals of molecules, so narrow a gap in r²SCAN+rVV10 was typically 25 to 40% narrower than HSE06's."]}, "run_times": {"this_property": ["r²SCAN+rVV10 single point with electric field gradients (46 atoms, 72 k-points): 16 s on 16 vCPUs (AMD EPYC).", "r²SCAN+rVV10 single point (46 atoms, 72 k-points): 46 s on 16 vCPUs (Intel Xeon).", "Together these used 17 vCPU-minutes."]}}